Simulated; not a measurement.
{"formula": "SrSn2", "space_group": "Fd-3m", "property": "optical response and colour of a metal", "method": {"name": "r²SCAN", "program": "dft", "known_error": "In our tests on 21 metals, its reflectance near 633 nm missed the measured one by 4 percentage points in the median, but by 19 to 28 in copper, TiN and AuAl₂, and in an earlier test by 38 in VN."}, "notes": ["The spectrum is that of independent particles, without local fields or spin–orbit coupling. The free electrons' damping isn't calculated, but taken as 0.1 eV. The transitions between bands are smeared by 0.1 eV, and their lifetimes, which would smooth peaks and dips, are left out.", "A reflectance is a flat surface's at normal incidence, and the colour is that of its mirror reflection in daylight. They and ε are means over polarisations. The film is free-standing and has that mean ε, and the sunlight is AM1.5G. The sphere is far smaller than the wavelength, and a value for a range is a mean over photon energy. The dip is the lowest clear local minimum from 390 to 750 nm, and its place is only rough.", "The lowest plasmon is taken as the first energy at which ε₁ rises through zero with an ε₂ under 2, or under 5 if that zero is sharp. The strongest peak of energy loss can lie far higher. Over 8 eV ε₁ often grazes zero, so the plasmon can be many eV wide, and another zero could have counted. Its energy hasn't been tested against measurement."], "caution": "The crystal's structure or ground state is in some doubt; see the notes after the results.", "structure": {"origin_choice": 2, "cell": {"a": 8.995}, "sites": [["Sr", "8a", 0.125, 0.125, 0.125], ["Sn", "16d", 0.5, 0.5, 0.5]], "relaxed_in": "r²SCAN", "starting_structure": "a calculated one from the Alexandria database"}, "values": {"unscreened_plasma_energy_of_free_electrons_eV": 4.9, "lowest_plasmon_eV": 12.08, "interband_onset_eV": null, "reflectance_percent": {"450 nm": 49, "550 nm": 69, "633 nm": 79, "650 nm": 81}, "permittivity_at_633_nm": {"ε1": -13, "ε2": 7.0}, "dip_in_reflectance": {"wavelength_nm": 410, "reflectance_percent": 46}, "interband_ε2": {"0.5 eV": 154, "0.75 eV": 39, "1 eV": 16, "1.25 eV": 8.8, "1.5 eV": 7.4, "2 eV": 6.6, "3 eV": 9.0, "5 eV": 5.3}, "plasmonic_quality_−ε1/ε2_at_633_nm": 1.9, "colour_CIELAB": {"L*": 87, "a*": 2, "b*": 18, "C*": 18}, "sunlight_absorbed_by_an_opaque_piece_percent": 21, "daylight_through_a_10_nm_film_percent": 44, "absorption_of_a_small_sphere_in_water_um2_per_um3": {"400 to 700 nm": 27, "700 to 1350 nm": 1.7}, "mean_interband_ε2_from_800_to_2500_nm": 30}, "ground_state": {"method": "r²SCAN", "program": "dft", "energy_above_hull_meV_per_atom": 143, "magnetic_order": "none"}, "notes_on_the_results": {"notes": ["With the transitions between bands, the lowest plasmon lies at 12.08 eV, where the mean ε₁ rises through zero and ε₂, with the free electrons' part, is 0.12.", "Up to 8 eV, the mean ε₂ of the transitions between bands has a local peak of 11 at 3.2 eV. It is already over 1 at 0.3 eV, the lowest energy that is looked at, so no onset is given. A clear window, in which it stays under 1 just above the plasmon, is looked for only where the plasmon lies under 5 eV.", "Between 0.5 and 5 eV, a small sphere of it in water absorbs with its most prominent peak at 2.71 eV, where its cross-section for each volume is 38 μm² per μm³ and ε is −3.6 + 7.7i. By 5 eV that cross-section has risen further, to 93. The sphere's plasmon needs ε₁ near −3.5 and a small ε₂.", "The remaining notes are on the crystal's structure and ground state.", "The crystal lies 143 meV per atom above another structure of this formula, one built by analogy with a form of CaGe₂, in space group P6_3mc."]}, "run_times": {"this_property": ["r²SCAN single point with independent-particle optics (6 atoms, 7×7×7 k-mesh, 98 bands, k·p interpolation between the k-points): 46 s on 4 vCPUs (Intel Xeon)."]}}